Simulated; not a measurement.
{"formula": "LaAg2MnCl8", "space_group": "P-1", "property": "Bader charges", "method": {"name": "r²SCAN+U+rVV10 (U = 1.7 eV on Mn), with Bader's analysis of the density", "program": "our DFT code", "known_error": "In our tests on over 100 crystals, our DFT code's and VASP's mean charges of an element differed by 0.01 e in the median, and by about 0.3 e at most, in perchlorates, where our DFT code's match a calculation with all the electrons."}, "notes": ["Sites are numbered by element in the order of the structure's list, and are given only where an element's atoms differ by 0.05 e or more.", "A Bader charge is not an oxidation state: in a salt it's usually smaller, and in an alloy it also counts how the atoms share the space.", "Our own script averages the atoms' charges, and gives any maximum of the density on a bond between two like atoms of a non-metal or metalloid to those atoms.", "The remaining notes are on the crystal's structure and ground state.", "In our tests on five chlorides and bromides, the gap in r²SCAN with a U was up to 1.5 eV too narrow.", "r²SCAN+U+rVV10 can choose the wrong magnetic order, or give one to a crystal that really has none."], "caution": "The crystal's structure or ground state is in some doubt; see the notes after the results.", "structure": {"cell": {"a": 6.119, "b": 6.42, "c": 8.109, "alpha": 88.91, "beta": 107.95, "gamma": 102.63}, "sites": [["Ag", "2i", 0.2465, 0.5235, 0.7761], ["La", "1a", 0, 0, 0], ["Mn", "1b", 0, 0, 0.5], ["Cl", "2i", 0.2125, 0.8688, 0.3424], ["Cl", "2i", 0.2221, 0.3377, 0.5013], ["Cl", "2i", 0.2924, 0.9368, 0.8016], ["Cl", "2i", 0.2593, 0.4147, 0.0845]], "relaxed_in": "r²SCAN+U+rVV10 (U = 1.7 eV on Mn)", "starting_structure": "a calculated one from the Alexandria database"}, "values": {"mean_charges_e": {"Ag": 0.63, "La": 2.14, "Mn": 1.59, "Cl": -0.62}, "charges_of_unlike_sites_e": {"Cl1": -0.62, "Cl2": -0.53, "Cl3": -0.69, "Cl4": -0.65}, "mean_basin_volumes_Å3": {"Ag": 20.6, "La": 21.2, "Mn": 9.7, "Cl": 27.9}}, "ground_state": {"method": "r²SCAN+U+rVV10", "program": "our DFT code", "energy_above_hull_meV_per_atom": 95, "magnetic_order": "ferromagnetic", "kind_of_order_is_decided_in_this_method": false}, "notes_on_the_results": {"notes": ["The remaining notes are on the crystal's structure and ground state.", "The magnetic order is undecided, since the lowest states are too close to rank with confidence."]}, "run_times": {"this_property": ["Our DFT code, r²SCAN+U+rVV10 single point with Bader charges (12 atoms, 144 k-points, spin-polarised): 31 s on 16 vCPUs (AMD EPYC)."]}}